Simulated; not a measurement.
{"formula": "LaIr3B2", "space_group": "P6/mmm", "property": "optical response and colour of a metal", "method": {"name": "r²SCAN", "program": "dft", "known_error": "In our tests on 21 metals, its reflectance near 633 nm missed the measured one by 4 percentage points in the median, but by 19 to 28 in copper, TiN and AuAl₂, and in an earlier test by 38 in VN."}, "notes": ["The spectrum is that of independent particles, without local fields or spin–orbit coupling. The free electrons' damping isn't calculated, but taken as 0.1 eV. The transitions between bands are smeared by 0.1 eV, and their lifetimes, which would smooth peaks and dips, are left out.", "A reflectance is a flat surface's at normal incidence, and the colour is that of its mirror reflection in daylight. They and ε are means over polarisations. The film is free-standing and has that mean ε, and the sunlight is AM1.5G. The sphere is far smaller than the wavelength, and a value for a range is a mean over photon energy. The dip is the lowest clear local minimum from 390 to 750 nm, and its place is only rough.", "r²SCAN misplaces the f levels of La, so the transitions from or to them are unreliable.", "The lowest plasmon is taken as the first energy at which ε₁ rises through zero with an ε₂ under 2, or under 5 if that zero is sharp. The strongest peak of energy loss can lie far higher. Over 8 eV ε₁ often grazes zero, so the plasmon can be many eV wide, and another zero could have counted. Its energy hasn't been tested against measurement."], "values": {"unscreened_plasma_energy_of_free_electrons_eV": 3.95, "least_unscreened_plasma_energy_over_polarisations_eV": 3.46, "polarisation_of_plasmon_and_onset": "along c", "lowest_plasmon_eV": 14.01, "interband_onset_eV": null, "reflectance_percent": {"450 nm": 44, "550 nm": 53, "633 nm": 54, "650 nm": 54}, "permittivity_at_633_nm": {"ε1": 6.7, "ε2": 24}, "dip_in_reflectance": {"wavelength_nm": 430, "reflectance_percent": 42}, "interband_ε2": {"0.5 eV": 27, "0.75 eV": 32, "1 eV": 19, "1.25 eV": 17, "1.5 eV": 19, "2 eV": 24, "3 eV": 15, "5 eV": 9.1}, "colour_CIELAB": {"L*": 78, "a*": -1, "b*": 9, "C*": 9}, "sunlight_absorbed_by_an_opaque_piece_percent": 47, "daylight_through_a_10_nm_film_percent": 21, "width_of_hyperbolic_range_eV": 0.0, "absorption_of_a_small_sphere_in_water_um2_per_um3": {"400 to 700 nm": 12, "700 to 1350 nm": 4.4}, "mean_interband_ε2_from_800_to_2500_nm": 23}, "structure": {"cell": {"a": 5.567, "c": 3.104}, "sites": [["La", "1a", 0, 0, 0], ["Ir", "3g", 0.5, 0, 0.5], ["B", "2c", "1/3", "2/3", 0]], "relaxed_in": "r²SCAN", "starting_structure": "a measured one from the Crystallography Open Database"}, "ground_state": {"method": "r²SCAN", "program": "dft", "energy_above_hull_meV_per_atom": 41, "magnetic_order": "none"}, "notes_on_the_results": {"notes": ["The free electrons' plasma energy is 3.95 eV (3.5 across c and 4.8 along c). The plasmon is given for light polarised along c, where the crystal conducts best. That polarisation's ε₁ first rises through zero at 1.28 eV, but with an ε₂ of 15 that is too damped to count as a plasmon. The lowest zero that is sharp, or has little loss, is the plasmon at 14.01 eV.", "Up to 8 eV, the mean ε₂ of the transitions between bands has local peaks of 27 at 1.8 eV, 18 at 3.2 eV and 9.4 at 7.2 eV. For light polarised along c, the ε₂ of the transitions between bands is already over 1 at 0.3 eV, the lowest energy that is looked at, so no onset is given. A clear window, in which it stays under 1 just above the plasmon, is looked for only where the plasmon lies under 5 eV.", "At 633 nm, by axis, ε is 12 + 23i across c and −3.4 + 26i along c. Depending on the polarisation, it reflects 52% across c and 60% along c, a contrast of 9 points by the unrounded values.", "Between 0.5 and 5 eV, a small sphere of it in water absorbs with its most prominent peak at 2.73 eV, where its cross-section for each volume is 17 μm² per μm³ and ε is 1.0 + 9.3i for the polarisation that absorbs most. By 5 eV that cross-section has risen further, to 44. The sphere's plasmon needs ε₁ near −3.5 and a small ε₂.", "From 1.84 eV to 2.65 eV, ε₁ is negative for one polarisation and positive for another, and that is the widest of several such stretches. But to count as hyperbolic it has to be larger in size than ε₂ in both, and no such range is 0.05 eV wide. Within that stretch it comes nearest at 2.16 eV, where ε is 5.9 + 25i across c and −4.4 + 19i along c."]}, "run_times": {"this_property": ["r²SCAN single point with independent-particle optics (6 atoms, 896 k-points, 54 empty bands): 14 min on 4 vCPUs (AMD EPYC)."]}}